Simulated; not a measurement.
{"formula": "NaY(BH4)4", "space_group": "C222_1", "property": "piezoelectric response", "method": {"name": "r²SCAN, from the Berry phases and stresses of strained cells, the Born charges and the vibrations at Γ, at 0 K", "program": "dft", "known_error": "In our tests of r²SCAN on three crystals like wurtzite, d₃₃ was 2 to 20% from the measured one, and a soft crystal's coefficients, or those whose electrons' and atoms' parts largely cancel, can be much further off."}, "notes": ["The coefficients are the independent ones of one domain, in Voigt's notation, with x along a and y in the plane of a and b. e is for a held strain, and d for a free crystal. Both change sign in the inverted crystal.", "The remaining notes are on the crystal's structure and ground state.", "The gap in r²SCAN is typically 20 to 30% too narrow, by our tests."], "caution": "Some of these results are doubtful; see the notes after them.", "structure": {"cell": {"a": 8.561, "b": 12.145, "c": 9.133}, "sites": [["Na", "4a", 0.0645, 0, 0], ["Y", "4b", 0, 0.6547, 0.25], ["B", "8c", 0.0019, 0.2276, 0.9698], ["B", "8c", 0.2382, 0.4614, 0.7508], ["H", "8c", -0.0003, 0.1729, 0.4211], ["H", "8c", 0.0314, 0.3241, 0.9998], ["H", "8c", 0.102, 0.1976, 0.8807], ["H", "8c", 0.125, 0.2255, 0.5942], ["H", "8c", 0.1411, 0.4948, 0.8395], ["H", "8c", 0.1438, 0.0149, 0.7433], ["H", "8c", 0.1755, 0.466, 0.6291], ["H", "8c", 0.236, 0.1362, 0.2764]], "relaxed_in": "r²SCAN", "starting_structure": "a calculated one from the Materials Project"}, "values": {"largest_longitudinal_e_C_per_m2": null, "largest_longitudinal_d_pC_per_N": null, "largest_shear_d_pC_per_N": null, "size_of_hydrostatic_d_pC_per_N": null, "largest_longitudinal_g_mV_m_per_N": null, "largest_thickness_coupling_k2_percent": null, "largest_shear_thickness_coupling_k2_percent": null, "largest_clamped_film_e31f_C_per_m2": null, "largest_harvesting_figure_GPa": null, "e_C_per_m2": null, "d_pC_per_N": null}, "ground_state": {"method": "r²SCAN", "program": "dft", "energy_above_hull_meV_per_atom": 14, "magnetic_order": "none"}, "notes_on_the_results": {"notes": ["No reliable coefficients were found. With the atoms free, the lowest eigenvalue of the elastic constants, which counts a shear's constant twice, is −12.1 GPa. That rests on the vibration at 33 cm⁻¹, a small error in which would change it greatly, so the calculation can't tell whether the crystal is mechanically stable. The lowest eigenvalue belongs to the strain ε₆, with x along a and y in the plane of a and b. What the strained cells gave in r²SCAN follows. Those numbers are for a cell that is held in this shape, and don't count as results. Elastic constants, with the atoms free and no field: C₁₁ = 8.1, C₁₂ = 2.0, C₁₃ = −0.8, C₂₂ = 11.7, C₂₃ = 0.6, C₃₃ = 4.7, C₄₄ = 3.6, C₅₅ = 1.3 and C₆₆ = −6.0 GPa. Piezoelectric stress coefficients, with x along a and y in the plane of a and b: e₁₄ = 0.12, e₂₅ = −0.01 and e₃₆ = 0.27 C/m².", "The lowest vibration at Γ, at 33 cm⁻¹, is too near zero to tell whether the crystal would distort."]}, "run_times": {"this_property": ["r²SCAN DFPT Γ-point phonons, permittivity and Born charges with their ground state (44 atoms, 3×3×3 k-mesh, further k-points of its own for the field's response): 72 s on 16 vCPUs (AMD EPYC).", "r²SCAN single point with Berry-phase polarisation, 7 runs (44 atoms, 48 k-points): 9 to 15 s each on 16 vCPUs (AMD EPYC), summing to 79 s.", "Together these used 40 vCPU-minutes."]}}